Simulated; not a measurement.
{"formula": "Sr2Pt2Au", "space_group": "C2/c", "property": "Bader charges", "method": {"name": "r²SCAN, with Bader's analysis of the density", "program": "our DFT code", "known_error": "In our tests on over 100 crystals, our DFT code's and VASP's mean charges of an element differed by 0.01 e in the median, and by about 0.3 e at most, in perchlorates, where our DFT code's match a calculation with all the electrons."}, "notes": ["A Bader charge is not an oxidation state: in a salt it's usually smaller, and in an alloy it also counts how the atoms share the space.", "Our own script averages the atoms' charges, and gives any maximum of the density on a bond between two like atoms of a non-metal or metalloid to those atoms.", "Electrons between the atoms, as in an electride, count as an atom's unless the density has a maximum there.", "The values leave out spin–orbit coupling."], "structure": {"cell": {"a": 9.901, "b": 5.772, "c": 8.568, "beta": 104.47}, "sites": [["Sr", "8f", 0.1502, 0.1419, 0.152], ["Pt", "8f", 0.1334, 0.3632, 0.5051], ["Au", "4e", 0, 0.658, 0.25]], "relaxed_in": "r²SCAN", "starting_structure": "a calculated one from the Alexandria database"}, "values": {"mean_charges_e": {"Sr": 1.38, "Pt": -1.01, "Au": -0.75}, "mean_basin_volumes_Å3": {"Sr": 18.5, "Pt": 26.9, "Au": 27.8}}, "ground_state": {"method": "r²SCAN", "program": "our DFT code", "energy_above_hull_meV_per_atom": 36, "magnetic_order": "none"}, "run_times": {"this_property": ["Our DFT code, r²SCAN single point with Bader charges (10 atoms, 405 k-points): 25 s on 16 vCPUs (Intel Xeon)."]}}